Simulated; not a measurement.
{"formula": "Cs2AgBr3Cl", "space_group": "Amm2", "property": "relaxed structure and formation energy", "method": {"name": "r²SCAN+rVV10", "program": "dft"}, "notes": ["A learned potential took the relaxation's first steps, and DFT finished it. No distortion of lower symmetry was looked for, except any that an order of spins or orbitals brings, so the crystal may be unstable against one.", "The hull is built from a list of measured and predicted phases of these elements, in the same method. Most of those were relaxed by a learned potential and then loosely by DFT, which in a few left the potential's cell as it was.", "In our tests the cohesive energies of 22 transition metals missed by 0.4 eV per atom on average, and a compound carries its elements' errors in proportion.", "A label such as Br1 counts that element's sites, in the structure's order.", "The formation energy is relative to bcc Cs, fcc Ag, solid Br₂ and Cl₂ molecules.", "Our list of phases has no other structure of this formula, so none was compared.", "Its gap is called direct or indirect in the zone of the magnetic cell, which is twice as large as the crystal's primitive cell and folds its bands.", "r²SCAN+rVV10 can choose the wrong magnetic order, or give one to a crystal that really has none."], "caution": "Some of these results are doubtful; see the notes after them.", "structure": {"cell": {"a": 4.635, "b": 10.796, "c": 11.273}, "sites": [["Cs", "4d", 0, 0.2394, 0], ["Ag", "2b", 0.5, 0, 0.2522], ["Br", "2b", 0.5, 0, 0.48], ["Br", "4e", 0.5, 0.24, 0.2508], ["Cl", "2b", 0.5, 0, 0.0337]], "relaxed_in": "r²SCAN+rVV10", "before_relaxation": {"source": "a calculated one from the Open Quantum Materials Database", "space_group": "Amm2", "cell": {"a": 4.806, "b": 11.056, "c": 11.521}, "sites": [["Cs", "4d", 0, 0.2397, 0], ["Ag", "2b", 0.5, 0, 0.2509], ["Br", "2b", 0.5, 0, 0.4771], ["Br", "4e", 0.5, 0.2372, 0.2503], ["Cl", "2b", 0.5, 0, 0.0342]]}}, "values": {"formation_energy_eV_per_atom": -1.377, "energy_above_hull_meV_per_atom": 80, "cohesive_energy_eV_per_atom": 2.87, "band_gap_eV": 0.54, "gap_is_direct": false, "least_direct_gap_eV": 0.6, "density_g_per_cm3": 3.82, "volume_Å3_per_atom": 40.3, "magnetic_order": "antiferromagnetic", "kind_of_order_is_decided_in_this_method": true, "net_moment_μB_per_formula_unit": 0.0, "dimensions_of_bonding": 3, "is_polar": true, "nearest_neighbours_Å": {"Ag–Cl": 2.46, "Ag–Br": 2.57, "Cs–Cl": 3.49}, "neighbours": {"Cs": "2 Cl at 3.49 Å and 6 Br (4 at 3.65 and 2 at 3.66 Å) [distorted CsCl₂Br₆ cube]", "Ag": "1 Cl at 2.46 Å and 3 Br (1 at 2.57 and 2 at 2.59 Å) [AgClBr₃ square]", "Br1": "1 Ag at 2.57 Å and 4 Cs at 3.65 Å", "Br2": "1 Ag at 2.59 Å and 4 Cs (2 at 3.65 and 2 at 3.66 Å)", "Cl": "1 Ag at 2.46 Å and 4 Cs at 3.49 Å"}, "lowest_mixture_of_other_formulas": [{"formula": "CsAgBr3", "space_group": "Pm-3m", "share_of_atoms": 0.714, "formation_energy_eV_per_atom": -1.103, "structure_is_from": "the Materials Project"}, {"formula": "CsCl", "space_group": "Pm-3m", "share_of_atoms": 0.286, "formation_energy_eV_per_atom": -2.341, "structure_is_from": "the Materials Project"}], "energy_above_that_mixture_meV_per_atom": 80}, "notes_on_the_results": {"notes": ["Where a spin is spread over several atoms, as here, the gap in r²SCAN+rVV10 was typically about half of HSE06's in our tests."], "on_the_method": {"known_error": "On compounds with a large volume per atom in our tests, it missed measured formation enthalpies by 0.06 eV per atom and volumes by 1.7% on average. Its competing phases and elements may have used any of our builds. Put on one zero, their energies agreed within 0.13 meV per atom in nine of ten, but about one magnetic run in fifty ended in another state."}}, "run_times": {"relaxation_and_ground_state": ["The learned potential PET-MAD, first guess at the structure, which DFT may not use (7 atoms): 11 s on 4 vCPUs (AMD EPYC).", "r²SCAN+rVV10 single point, 9 runs: from 7 s (7 atoms, 48 k-points, light settings) to 31 s (7 atoms, 128 k-points, spin-polarised) on 4 vCPUs (Intel Xeon), summing to 2.6 min.", "r²SCAN+rVV10 single point, 2 runs (14 atoms, spin-polarised, light settings): 7 s (32 k-points) and 12 s (24 k-points) on 16 vCPUs.", "r²SCAN+rVV10 relaxation, 3 runs (spin-polarised): from 8 s (7 atoms, 128 k-points, 2 steps) to 39 s (14 atoms, 4×4×4 k-mesh, 6 steps) on 16 vCPUs, summing to 68 s.", "r²SCAN+rVV10 single point with band energies, 2 runs (14 atoms, 4×4×4 k-mesh, spin-polarised): 16 s (bands at 35 k-points) and 68 s (bands at 51 k-points) on 16 vCPUs.", "Together these used 57 vCPU-minutes."]}}